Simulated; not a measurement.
{"formula": "LuFePoO6", "space_group": "P-31c", "property": "orbital make-up of the electronic states", "method": {"name": "r²SCAN+U (U = 2.5 eV on Fe), with Löwdin's projections of the states", "program": "our DFT code", "known_error": "In our tests on eleven compounds of Cr to Ni, VASP's U, which acts on other orbitals than our DFT code's, gave the d states 1 to 9 points more of the valence edge, in one made the lowest empty state another band's, and moved the d states' centre up by up to 0.4 eV and the anion's p down by up to 0.6 in the five where those were compared, while another choice of orbitals often changes a share by 10 to 60% of itself."}, "notes": ["Our DFT code projects the states on free atoms' orbitals, made orthogonal by Löwdin's method, and our own script averages over energy, so counts and shares are approximate.", "A shell's centre is the mean energy of the middle 80% of its filled states, over all its element's atoms, and its marks are the means around their 10% and 90% points. Its count includes its share of the bonds, so a formally empty shell has one too.", "What a shell has below the lowest energy that is counted, as in the 2s bands of N, O and F, is left out, so its count can be short.", "Energies are from the valence-band top, and states are counted down to −12 eV. A shell may have gaps between its marks, so its centre is a mean and needn't be a level. Weight in a distant band can pull a mark far out, and the centre too.", "The U lowers the filled states of the shell that it acts on and raises the empty ones, so these figures depend on its size.", "The shares of the highest filled and the lowest empty state are means over any states that are degenerate with them. Those within 0.3 eV can differ, since a flatter band nearby can outweigh that state.", "The rest of the states lies in shells that aren't named, such as most elements' outer s, or in no orbital, as between the atoms. At the lowest empty state it is so large that the named shells are a poor description. Most metals' empty p shells aren't projected on, so their neighbours' counts and shares take in part of that weight.", "The d shell of Lu is wide enough to take in part of the neighbours' states, so its weight in the filled states can be too high.", "r²SCAN puts Lu's filled 4f levels too high, so their centre is too shallow.", "These states are calculated without spin–orbit coupling, which would split Lu 4f and Po 6p.", "The remaining notes are on the crystal's structure and ground state.", "Nearly all the compounds of Po from which the hull is built are copies of like elements' compounds, so a missing competing phase is likelier than usual.", "In our tests on oxides, the gap in r²SCAN with a U missed measured ones by 0.5 eV on average, and was about as often too wide as too narrow.", "r²SCAN+U can choose the wrong magnetic order, or give one to a crystal that really has none."], "values": {"filled_shells": {"Lu 5d": {"electrons_per_atom": 1.1, "centre_eV": -2.94, "lower_mark_eV": -5.4, "upper_mark_eV": -1.0}, "Lu 4f": {"electrons_per_atom": 14.0, "centre_eV": -2.11, "lower_mark_eV": -2.4, "upper_mark_eV": -1.6}, "Fe 3d": {"electrons_per_atom": 5.6, "centre_eV": -5.51, "lower_mark_eV": -6.5, "upper_mark_eV": -1.6}, "Po 6p": {"electrons_per_atom": 1.3, "centre_eV": -4.86, "lower_mark_eV": -6.2, "upper_mark_eV": -3.3}, "O 2p": {"electrons_per_atom": 5.0, "centre_eV": -2.33, "lower_mark_eV": -5.1, "upper_mark_eV": -0.5}}, "shares_within_0.3_eV_of_the_valence_band_top_percent": {"O 2p": 78, "Fe 3d": 15, "Lu 4f": 2, "Lu 5d": 2, "the rest": 3}, "shares_within_0.3_eV_of_the_conduction_band_bottom_percent": {"O 2p": 50, "Fe 3d": 16, "Lu 5d": 6, "the rest": 27}, "shares_of_the_highest_filled_state_percent": {"O 2p": 80, "Fe 3d": 15, "Lu 4f": 1, "Lu 5d": 1, "the rest": 3}, "shares_of_the_lowest_empty_state_percent": {"O 2p": 48, "Fe 3d": 9, "the rest": 42}}, "structure": {"cell": {"a": 5.266, "c": 9.554}, "sites": [["Lu", "2b", 0, 0, 0], ["Fe", "2c", "1/3", "2/3", 0.25], ["Po", "2d", "2/3", "1/3", 0.25], ["O", "12i", -0.0021, 0.3506, 0.6342]], "relaxed_in": "r²SCAN+U (U = 2.5 eV on Fe)", "starting_structure": "a guess, made by putting other elements into another crystal's structure, with its cell estimated from like compounds, by learned potentials and a fit to DFT's volumes"}, "ground_state": {"method": "r²SCAN+U", "program": "our DFT code", "energy_above_hull_meV_per_atom": 70, "magnetic_order": "antiferromagnetic"}, "run_times": {"this_property": ["Our DFT code, r²SCAN+U single point with density of states (36 atoms, 45 k-points, 396-point k-mesh for the density of states, spin-polarised): 5.0 min on 16 vCPUs (Intel Xeon)."]}}